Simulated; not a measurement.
{"material": "Ag(001) on BN(110) (zinc blende structure)", "family": "metal films on covalent crystals", "design": {"metal": "Ag(001)", "substrate": "cBN(110)"}, "interface": "Ag(001) on BN(110) (zinc blende structure)", "metal_structure": "fcc", "model": "A clean film on a clean face, at 0 K. It is strained to a common cell with at least six of its atoms to a layer, and never to a smaller one or a multiple of that, even where the two lattices match, so it usually meets the face at many different sites. The work of adhesion is the work to part them, or twice the metal's surface energy if that is less. The contact angle follows from it by the Young–Dupré equation.", "method": "r²SCAN+rVV10 with PAW at 450 eV, in the DFT code. The learned potential PET-MAD searched for the face's reconstruction and the film's placing, and DFT relaxed the lowest that it found, with the ceramic's lower half held and the film's outer layers rigid. There is no dipole correction. Each material's crystal and surface energy, and an insulator's band edges, were calculated once beforehand, and aren't among this design's timed runs.", "check_against_measurements": {"summary": "This method failed its check. The work of adhesion was compared with published wetting, mostly read at second hand. Nearly all is of liquid drops, whose works were divided by 0.78, the median ratio of the liquids' measured tensions to the calculated surface energies. On 27 pairs, changes were 0.65 J/m² off, where 0.45 was allowed and predicting none gives 0.61, and the values were 0.7 J/m² too high on average, perhaps because the measured faces were oxidised. Changes of metal on one crystal were 0.44 off, against 0.70, and changes of crystal 0.92, against 0.36. The angle was not scored, and the height and the barrier are unchecked. Only six of the listed crystals were compared, and no film of Sb, Bi or a compound.", "properties": {}}, "work_of_adhesion_J_per_m2": 0.62, "work_to_part_J_per_m2": 0.62, "work_to_part_before_sides_relax_J_per_m2": 0.66, "work_to_part_by_PET_MAD_J_per_m2": 0.46, "given_back_as_sides_relax_J_per_m2": {"film": 0.01, "ceramic": 0.03}, "contact_angle_degrees": 121, "metal_surface_energy_J_per_m2": 1.29, "ceramic_surface_energy_mean_of_both_faces_J_per_m2": 3.31, "first_layer_above_highest_ceramic_atom_angstrom": 2.48, "first_layer_to_nearest_ceramic_atom": {"Ag–B": {"least_angstrom": 2.77, "mean_angstrom": 2.96, "film_atoms": 8, "film_atoms_near_the_least": 7, "near_means_within_angstrom": 0.35}, "Ag–N": {"least_angstrom": 2.49, "mean_angstrom": 2.78, "film_atoms": 8, "film_atoms_near_the_least": 5, "near_means_within_angstrom": 0.35}}, "in_the_top_angstrom_of_a_cell_of_the_bare_face": "1 N and 1 B", "area_angstrom2": 64.4, "film_principal_strains": [0.0285, -0.0577], "angle_as_laid_between_film_shortest_in_plane_bond_and_face_shortest_repeat_degrees": 8.9, "k_mesh": [4, 3, 1], "electron_barrier_with_HSE06_edges_eV": 1.92, "ceramic_HSE06_gap_on_its_mesh_eV": 5.8, "barrier_range_over_the_middle_atoms_eV": 0.33, "barrier_definition": "The bulk's HSE06 conduction edge, lined up on the electrostatic potential at the slab's middle atoms, less the slab's r²SCAN+rVV10 Fermi level. The range is the span of those atoms' line-ups. That span is between single sites of a thin, relaxed slab, and isn't the mean's error. In 173 test designs the innermost atoms alone moved the mean by at most about 0.25 eV.", "bulk_HSE06_and_r2SCAN_edges_seconds_on_16_CPUs": 7, "structure_relaxed_by_PET_MAD": {"cell_angstrom": [[-5.101, 3.607, 0.0], [-7.651, -7.213, 0.0], [0.0, 0.0, 27.443]], "elements": ["B", "B", "B", "B", "B", "B", "B", "N", "N", "N", "N", "N", "N", "N", "B", "B", "B", "B", "B", "B", "B", "N", "N", "N", "N", "N", "N", "N", "B", "B", "B", "B", "B", "B", "B", "N", "N", "N", "N", "N", "N", "N", "B", "B", "B", "B", "B", "B", "B", "N", "N", "N", "N", "N", "N", "N", "B", "B", "B", "B", "B", "B", "B", "N", "N", "N", "N", "N", "N", "N", "B", "B", "B", "B", "B", "B", "B", "N", "N", "N", "N", "N", "N", "N", "B", "B", "B", "B", "B", "B", "B", "N", "N", "N", "N", "N", "N", "N", "Ag", "Ag", "Ag", "Ag", "Ag", "Ag", "Ag", "Ag", "Ag", "Ag", "Ag", "Ag", "Ag", "Ag", "Ag", "Ag", "Ag", "Ag", "Ag", "Ag", "Ag", "Ag", "Ag", "Ag", "Ag", "Ag", "Ag", "Ag", "Ag", "Ag", "Ag", "Ag"], "positions_angstrom": [[-8.925, -1.991, 5.712], [-6.375, -1.991, 5.712], [-6.375, 1.615, 5.712], [-3.825, -1.991, 5.712], [-3.825, 1.615, 5.712], [-8.925, -5.598, 5.712], [-6.375, -5.598, 5.712], [-10.201, -2.654, 5.5], [-7.65, -2.654, 5.5], [-7.65, 0.953, 5.5], [-5.1, -2.654, 5.5], [-5.1, 0.953, 5.5], [-2.55, 0.953, 5.5], [-7.65, -6.26, 5.5], [-10.201, -3.619, 6.72], [-7.651, -3.619, 6.72], [-7.651, -0.013, 6.72], [-5.1, -3.619, 6.72], [-5.1, -0.013, 6.72], [-2.55, -0.013, 6.72], [-5.1, 3.594, 6.72], [-8.926, -0.888, 6.745], [-6.375, -0.888, 6.745], [-1.275, -0.888, 6.745], [-3.825, -0.888, 6.745], [-11.476, -4.495, 6.745], [-8.926, -4.495, 6.745], [-6.375, -4.495, 6.745], [-8.926, -1.813, 8.065], [-6.376, -1.813, 8.065], [-6.376, 1.793, 8.065], [-3.825, -1.813, 8.065], [-3.825, 1.793, 8.065], [-8.926, -5.42, 8.065], [-6.376, -5.42, 8.065], [-10.201, -2.712, 8.053], [-7.651, -2.712, 8.053], [-7.651, 0.895, 8.053], [-5.1, -2.712, 8.053], [-5.1, 0.895, 8.053], [-2.55, 0.895, 8.053], [-7.651, -6.318, 8.053], [-10.201, -3.607, 9.327], [-7.651, -3.607, 9.327], [-7.651, -0.0, 9.327], [-5.101, -3.607, 9.327], [-5.101, -0.0, 9.327], [-2.55, -0.0, 9.327], [0.0, 0.0, 9.327], [-8.926, -0.902, 9.327], [-6.376, -0.902, 9.327], [-1.275, -0.902, 9.327], [-3.826, -0.902, 9.327], [-3.826, 2.705, 9.327], [-8.926, -4.508, 9.327], [-6.376, -4.508, 9.327], [-8.924, -1.807, 10.577], [-6.373, -1.807, 10.578], [-6.377, 1.8, 10.577], [-3.824, -1.807, 10.577], [-3.828, 1.8, 10.576], [-8.928, -5.413, 10.575], [-6.376, -5.413, 10.576], [-10.202, -2.702, 10.613], [-7.649, -2.704, 10.613], [-7.65, 0.902, 10.611], [-5.098, -2.705, 10.612], [-5.102, 0.904, 10.613], [-2.552, 0.906, 10.614], [-7.653, -6.307, 10.614], [-10.204, -3.601, 11.9], [-7.649, -3.603, 11.899], [-7.647, 0.001, 11.903], [-5.096, -3.605, 11.9], [-5.101, 0.001, 11.906], [-2.554, 0.002, 11.905], [-5.105, 3.611, 11.902], [-8.922, -0.88, 11.916], [-6.372, -0.881, 11.918], [-1.278, -0.87, 11.917], [-3.825, -0.876, 11.917], [-11.48, -4.473, 11.917], [-8.927, -4.474, 11.917], [-6.374, -4.48, 11.916], [-8.917, -1.966, 12.941], [-6.364, -1.973, 12.942], [-6.378, 1.638, 12.932], [-3.818, -1.974, 12.934], [-3.833, 1.644, 12.93], [-8.932, -5.566, 12.93], [-6.376, -5.567, 12.936], [-10.199, -2.632, 13.179], [-7.642, -2.643, 13.179], [-7.648, 0.962, 13.159], [-5.091, -2.65, 13.17], [-5.104, 0.973, 13.162], [-2.557, 0.981, 13.168], [-7.655, -6.232, 13.174], [-8.836, 2.246, 15.769], [-5.921, 1.748, 15.718], [-8.145, 4.919, 15.676], [-12.409, -0.018, 15.58], [-9.563, -0.419, 15.621], [-11.771, 2.7, 15.742], [-12.954, -2.762, 15.646], [-15.224, 0.429, 15.608], [-9.939, 3.816, 17.805], [-7.04, 3.363, 17.773], [-4.173, 2.914, 17.749], [-13.515, 1.565, 17.732], [-10.632, 1.104, 17.774], [-7.739, 0.657, 17.803], [-14.082, -1.14, 17.727], [-11.253, -1.587, 17.717], [-8.835, 2.239, 19.906], [-5.966, 1.788, 19.906], [-8.197, 4.944, 19.906], [-12.342, -0.015, 19.906], [-9.472, -0.466, 19.906], [-11.704, 2.69, 19.906], [-12.979, -2.72, 19.906], [-15.21, 0.436, 19.906], [-9.951, 3.817, 21.944], [-7.082, 3.366, 21.944], [-4.212, 2.915, 21.944], [-13.457, 1.563, 21.944], [-10.588, 1.112, 21.944], [-7.719, 0.661, 21.944], [-14.095, -1.142, 21.944], [-11.226, -1.593, 21.944]]}, "structure_relaxed_by_DFT": {"cell_angstrom": [[-5.101, 3.607, 0.0], [-7.651, -7.213, 0.0], [0.0, 0.0, 27.443]], "elements": ["B", "B", "B", "B", "B", "B", "B", "N", "N", "N", "N", "N", "N", "N", "B", "B", "B", "B", "B", "B", "B", "N", "N", "N", "N", "N", "N", "N", "B", "B", "B", "B", "B", "B", "B", "N", "N", "N", "N", "N", "N", "N", "B", "B", "B", "B", "B", "B", "B", "N", "N", "N", "N", "N", "N", "N", "B", "B", "B", "B", "B", "B", "B", "N", "N", "N", "N", "N", "N", "N", "B", "B", "B", "B", "B", "B", "B", "N", "N", "N", "N", "N", "N", "N", "B", "B", "B", "B", "B", "B", "B", "N", "N", "N", "N", "N", "N", "N", "Ag", "Ag", "Ag", "Ag", "Ag", "Ag", "Ag", "Ag", "Ag", "Ag", "Ag", "Ag", "Ag", "Ag", "Ag", "Ag", "Ag", "Ag", "Ag", "Ag", "Ag", "Ag", "Ag", "Ag", "Ag", "Ag", "Ag", "Ag", "Ag", "Ag", "Ag", "Ag"], "positions_angstrom": [[-8.925, -1.991, 5.712], [-6.375, -1.991, 5.712], [-6.375, 1.615, 5.712], [-3.825, -1.991, 5.712], [-3.825, 1.615, 5.712], [-8.925, -5.598, 5.712], [-6.375, -5.598, 5.712], [-10.201, -2.654, 5.5], [-7.65, -2.654, 5.5], [-7.65, 0.953, 5.5], [-5.1, -2.654, 5.5], [-5.1, 0.953, 5.5], [-2.55, 0.953, 5.5], [-7.65, -6.26, 5.5], [-10.201, -3.619, 6.72], [-7.651, -3.619, 6.72], [-7.651, -0.013, 6.72], [-5.1, -3.619, 6.72], [-5.1, -0.013, 6.72], [-2.55, -0.013, 6.72], [-5.1, 3.594, 6.72], [-8.926, -0.888, 6.745], [-6.375, -0.888, 6.745], [-1.275, -0.888, 6.745], [-3.825, -0.888, 6.745], [-11.476, -4.495, 6.745], [-8.926, -4.495, 6.745], [-6.375, -4.495, 6.745], [-8.926, -1.813, 8.065], [-6.376, -1.813, 8.065], [-6.376, 1.793, 8.065], [-3.825, -1.813, 8.065], [-3.825, 1.793, 8.065], [-8.926, -5.42, 8.065], [-6.376, -5.42, 8.065], [-10.201, -2.712, 8.053], [-7.651, -2.712, 8.053], [-7.651, 0.895, 8.053], [-5.1, -2.712, 8.053], [-5.1, 0.895, 8.053], [-2.55, 0.895, 8.053], [-7.651, -6.318, 8.053], [-10.201, -3.607, 9.327], [-7.651, -3.607, 9.327], [-7.651, 0.0, 9.327], [-5.101, -3.607, 9.327], [-5.101, 0.0, 9.327], [-2.55, 0.0, 9.327], [0.0, 0.0, 9.327], [-8.926, -0.902, 9.327], [-6.376, -0.902, 9.327], [-1.275, -0.902, 9.327], [-3.826, -0.902, 9.327], [-3.826, 2.705, 9.327], [-8.926, -4.508, 9.327], [-6.376, -4.508, 9.327], [-8.925, -1.812, 10.594], [-6.373, -1.813, 10.596], [-6.376, 1.792, 10.595], [-3.824, -1.814, 10.596], [-3.828, 1.793, 10.593], [-8.929, -5.419, 10.591], [-6.377, -5.418, 10.591], [-10.202, -2.708, 10.604], [-7.65, -2.71, 10.604], [-7.65, 0.894, 10.602], [-5.099, -2.712, 10.602], [-5.101, 0.895, 10.603], [-2.552, 0.897, 10.604], [-7.653, -6.315, 10.604], [-10.205, -3.611, 11.921], [-7.65, -3.612, 11.92], [-7.647, -0.015, 11.927], [-5.096, -3.617, 11.922], [-5.101, -0.015, 11.931], [-2.555, -0.012, 11.93], [-5.106, 3.598, 11.925], [-8.923, -0.895, 11.905], [-6.373, -0.897, 11.911], [-1.278, -0.884, 11.911], [-3.825, -0.891, 11.913], [-11.48, -4.486, 11.907], [-8.929, -4.487, 11.904], [-6.376, -4.494, 11.902], [-8.923, -1.968, 12.974], [-6.368, -1.976, 12.983], [-6.378, 1.633, 12.966], [-3.82, -1.979, 12.976], [-3.833, 1.64, 12.955], [-8.934, -5.57, 12.95], [-6.38, -5.57, 12.957], [-10.205, -2.65, 13.155], [-7.648, -2.666, 13.159], [-7.647, 0.94, 13.136], [-5.094, -2.674, 13.148], [-5.102, 0.955, 13.136], [-2.556, 0.965, 13.142], [-7.657, -6.248, 13.147], [-8.827, 2.268, 15.707], [-5.942, 1.78, 15.694], [-8.154, 4.941, 15.666], [-12.378, -0.027, 15.566], [-9.51, -0.434, 15.595], [-11.727, 2.701, 15.668], [-12.95, -2.761, 15.625], [-15.212, 0.432, 15.589], [-9.945, 3.818, 17.744], [-7.052, 3.367, 17.727], [-4.176, 2.919, 17.702], [-13.486, 1.571, 17.68], [-10.612, 1.113, 17.71], [-7.732, 0.659, 17.732], [-14.074, -1.133, 17.676], [-11.235, -1.578, 17.665], [-8.834, 2.242, 19.811], [-5.965, 1.791, 19.811], [-8.196, 4.947, 19.811], [-12.341, -0.013, 19.811], [-9.472, -0.463, 19.811], [-11.703, 2.692, 19.811], [-12.978, -2.718, 19.811], [-15.21, 0.438, 19.811], [-9.95, 3.82, 21.848], [-7.081, 3.369, 21.848], [-4.212, 2.918, 21.848], [-13.456, 1.565, 21.848], [-10.587, 1.115, 21.848], [-7.718, 0.664, 21.848], [-14.094, -1.14, 21.848], [-11.225, -1.59, 21.848]]}, "run_times": ["search of a film's placings with PET-MAD (130 atoms): 85 s on 16 vCPUs (AMD EPYC).", "r²SCAN+rVV10 relaxation of a slab, 5 runs (32 to 130 atoms): 28 to 222 s each on 16 vCPUs (AMD EPYC, Intel Xeon).", "r²SCAN+rVV10 levels of a slab (130 atoms): 77 s on 16 vCPUs (AMD EPYC)."]}